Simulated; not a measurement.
{"formula": "BaAu4As2", "space_group": "C2/m", "property": "optical response and colour of a metal", "method": {"name": "r²SCAN+rVV10", "program": "dft", "known_error": "In our tests on 21 metals, its reflectance near 633 nm missed the measured one by 4 percentage points in the median, but by 19 to 28 in copper, TiN and AuAl₂, and in an earlier test by 38 in VN."}, "notes": ["The spectrum is that of independent particles, without local fields or spin–orbit coupling. The free electrons' damping isn't calculated, but taken as 0.1 eV. The transitions between bands are smeared by 0.1 eV, and their lifetimes, which would smooth peaks and dips, are left out.", "A reflectance is a flat surface's at normal incidence, and the colour is that of its mirror reflection in daylight. They and ε are means over polarisations. The film is free-standing and has that mean ε, and the sunlight is AM1.5G. The sphere is far smaller than the wavelength, and a value for a range is a mean over photon energy.", "r²SCAN+rVV10 puts the filled d bands of Au too high, so any transitions from them begin too low, in a true metal by some tenths of an eV.", "The lowest plasmon is taken as the first energy at which ε₁ rises through zero with an ε₂ under 2, or under 5 if that zero is sharp. The strongest peak of energy loss can lie far higher. Over 8 eV ε₁ often grazes zero, so the plasmon can be many eV wide, and another zero could have counted. Its energy hasn't been tested against measurement."], "values": {"unscreened_plasma_energy_of_free_electrons_eV": 2.61, "least_unscreened_plasma_energy_over_polarisations_eV": 1.41, "polarisation_of_plasmon_and_onset": "in the direction in which the crystal conducts best", "lowest_plasmon_eV": 11.56, "interband_onset_eV": null, "reflectance_percent": {"450 nm": 49, "550 nm": 51, "633 nm": 48, "650 nm": 47}, "permittivity_at_633_nm": {"ε1": 6.2, "ε2": 16}, "interband_ε2": {"0.5 eV": 24, "0.75 eV": 23, "1 eV": 22, "1.25 eV": 18, "1.5 eV": 17, "2 eV": 16, "3 eV": 12, "5 eV": 6.9}, "colour_CIELAB": {"L*": 76, "a*": -4, "b*": 2, "C*": 4}, "sunlight_absorbed_by_an_opaque_piece_percent": 51, "daylight_through_a_10_nm_film_percent": 27, "width_of_hyperbolic_range_eV": 0.0, "absorption_of_a_small_sphere_in_water_um2_per_um3": {"400 to 700 nm": 16, "700 to 1350 nm": 5.5}, "mean_interband_ε2_from_800_to_2500_nm": 20}, "structure": {"cell": {"a": 8.921, "b": 6.656, "c": 6.311, "beta": 116.57}, "sites": [["Ba", "2a", 0, 0, 0], ["Au", "4h", 0, 0.2084, 0.5], ["Au", "4i", 0.2918, 0, 0.7329], ["As", "4i", 0.4169, 0, 0.2061]], "relaxed_in": "r²SCAN+rVV10", "starting_structure": "a calculated one from the Alexandria database"}, "ground_state": {"method": "r²SCAN+rVV10", "program": "dft", "energy_above_hull_meV_per_atom": 130, "magnetic_order": "none"}, "notes_on_the_results": {"notes": ["The free electrons' plasma energy is 2.61 eV (3.6 at 3° from c, 2.3 along b and 1.4 nearly perpendicular to the bc plane). The plasmon is given for light polarised in the direction in which the crystal conducts best. That polarisation's ε₁ first rises through zero at 2.95 eV, but with an ε₂ of 6.7 that is too damped to count as a plasmon. The lowest zero that is sharp, or has little loss, is the plasmon at 11.56 eV.", "For light polarised in the direction in which the crystal conducts best, the ε₂ of the transitions between bands is already over 1 at 0.3 eV, the lowest energy that is looked at, so no onset is given. A clear window, in which it stays under 1 just above the plasmon, is looked for only where the plasmon lies under 5 eV.", "At 633 nm, by axis, ε is −6.4 + 22i nearly perpendicular to the ab plane, 12 + 9.1i along b and 13 + 18i at 4° from a. Depending on the polarisation, the reflectance runs from 37 to 60%, a contrast of 23 points.", "The absorption of a small sphere of it in water has no strong, clear peak between 0.5 and 5 eV, but rises to 65 μm² per μm³ by 5 eV. The sphere's plasmon needs ε₁ near −3.5 and a small ε₂.", "From 0.3 eV, the lowest energy that is looked at, to 5.46 eV, ε₁ is negative for one polarisation and positive for another, and that is the widest of several such stretches. But to count as hyperbolic it has to be larger in size than ε₂ in both, and no such range is 0.05 eV wide. Within that stretch it comes nearest at 0.33 eV, where ε is −71 + 95i along c and 13 + 16i perpendicular to the bc plane."]}, "run_times": {"this_property": ["r²SCAN+rVV10 single point with independent-particle optics (7 atoms, 384 k-points, 112 bands, k·p interpolation between the k-points): 34 s on 16 vCPUs (AMD EPYC)."]}}